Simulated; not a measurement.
{"formula": "Zr5Co19P12", "space_group": "P-62m", "property": "orbital make-up of the electronic states", "method": {"name": "r²SCAN, with Löwdin's projections of the states", "program": "our DFT code", "known_error": "In our tests on 61 crystals, our DFT code and VASP agreed within 0.05 eV on a centre and 1 point on a share nine times in ten, but another choice of orbitals often changes a share by 10 to 60% of itself, and typically moves a centre by 0.1 eV, or by 0.3 for an early metal's d and 0.7 for a metal's p."}, "notes": ["Our DFT code projects the states on free atoms' orbitals, made orthogonal by Löwdin's method, and our own script averages over energy, so counts and shares are approximate.", "A shell's centre is the mean energy of the middle 80% of its filled states, over all its element's atoms, and its marks are the means around their 10% and 90% points. Its count includes its share of the bonds, so a formally empty shell has one too.", "Energies are from the Fermi level, and states are counted down to −12 eV, or −17 for Zr 4d and P 3p. A shell may have gaps between its marks, so its centre is a mean and needn't be a level. Weight in a distant band can pull a mark far out, and the centre too.", "Densities of states are of both spins, and are converged to about 5%, except beside narrow peaks and in dips. Those at the Fermi level are averaged over about 0.1 eV, so beside a steep edge they take in its tail.", "The rest of the states lies in shells that aren't named, such as most elements' outer s, or in no orbital, as between the atoms. Most metals' empty p shells aren't projected on, so their neighbours' counts and shares take in part of that weight.", "The remaining notes are on the crystal's structure and ground state.", "r²SCAN can give a metal moments that are too large, or that the real one lacks, and can choose the wrong order."], "values": {"filled_shells": {"Zr 4d": {"electrons_per_atom": 3.2, "centre_eV": -3.15, "lower_mark_eV": -8.5, "upper_mark_eV": -0.6}, "Co 3d": {"electrons_per_atom": 7.9, "centre_eV": -2.36, "lower_mark_eV": -4.9, "upper_mark_eV": -0.9}, "P 3p": {"electrons_per_atom": 3.7, "centre_eV": -5.57, "lower_mark_eV": -7.4, "upper_mark_eV": -2.8}}, "states_at_the_fermi_level_per_eV_per_atom": 0.42, "mean_states_per_eV_per_atom_in_ranges_from_the_fermi_level": {"−1.5 to 0 eV": 0.92, "−0.3 to 0 eV": 0.4, "0 to 0.3 eV": 0.35, "0 to 1.5 eV": 0.52}, "shares_at_the_fermi_level_percent": {"Co 3d": 61, "Zr 4d": 20, "P 3p": 13, "the rest": 7}, "states_at_the_fermi_level_per_eV_per_atom_of_its_element": {"Zr 4d": 0.6, "Co 3d": 0.48, "P 3p": 0.16}}, "structure": {"cell": {"a": 11.716, "c": 3.605}, "sites": [["Zr", "2c", "1/3", "2/3", 0], ["Zr", "3g", 0.1845, 0, 0.5], ["Co", "1a", 0, 0, 0], ["Co", "3f", 0.5521, 0, 0], ["Co", "3g", 0.7157, 0, 0.5], ["Co", "6j", 0.1792, 0.8013, 0], ["Co", "6k", 0.1256, 0.4842, 0.5], ["P", "3f", 0.3627, 0, 0], ["P", "3f", 0.8222, 0, 0], ["P", "6k", 0.1677, 0.6858, 0.5]], "relaxed_in": "r²SCAN", "starting_structure": "a calculated one from the Materials Project"}, "ground_state": {"method": "r²SCAN", "program": "our DFT code", "energy_above_hull_meV_per_atom": 0, "magnetic_order": "ferromagnetic"}, "notes_on_the_results": {"notes": ["Within 1.5 eV of the Fermi level the density of states, per eV and atom and averaged over about 0.1 eV, is highest (1.61) at the lower end of that range. Within 1.5 eV of the Fermi level it is lowest (0.31) at +0.20 eV."]}, "run_times": {"this_property": ["Our DFT code, r²SCAN single point with density of states (36 atoms, 160 k-points, 882-point k-mesh for the density of states, spin-polarised): 19 min on 16 vCPUs (Intel Xeon)."]}}